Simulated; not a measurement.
{"series": "XPS shifts: oxygen vacancies in amorphous In–Ga–Zn oxide (In:Ga:Zn = 1:3:2)", "what_changes": "the site", "about": "These values are gathered from the members' own records, and the series may have further members that aren't given here. A pair of members is compared in the methods that have both. The methods disagree on it if two put it in opposite orders, each by more than any stated margin, and it's otherwise too close to tell if one is within that margin. Signs are counted likewise. A percentage is null where the mean size is within the margin. Agreement between methods doesn't show that they're right.", "quantities": [{"quantity": "the change from the perfect film in the mean initial-state shift of the O within 4 Å of the defect at charge 0, in eV", "methods_and_checks": ["Plane-wave PAW DFT in VASP 6.6.1, with the potentials In_d, Ga_d_GW, Zn, O and H, at 450 eV, in a periodic amorphous cell of about 72 metal atoms, made self-consistent at the one k-point (¼, ¼, ¼). Each run begins with a rough one in PBEsol, which in a charged cell gives a BRMIX warning, as it starts from neutral atoms. Every run is a single point at a structure that r²SCAN relaxed in our DFT code, in a cell that a learned potential had quenched. A defect's structure is a minimum from a search about one site. It needn't be the lowest there, nor its charge the stable one. The cell has one defect for about 100 O, and a uniform background cancels any charge. Its O are matched to the perfect film's by the least movement, which also names any vacant site, and a distance from the defect is from the nearest of that site and its H. r²SCAN and LAK are meta-GGAs, and HSE06 is a screened hybrid. A shift is a core electron's binding energy, as XPS sees it, less its element's mean in the perfect cell. An initial-state shift has no hole, and is that of the depth of r²SCAN's 1s level, for the metals too. A shift with the hole comes from the cost in total energy of taking an electron from one atom's O 1s, In 3d, Ga 2p or Zn 2p shell and out of the cell, while the valence electrons relax, without spin, and the atoms and the other core electrons are held. That cost less the 1s level's depth is set against its mean over eight O, or two atoms of that metal, drawn at random from the perfect cell, and the difference is added to the initial-state shift. A defect's cell is aligned with the perfect one on the levels of the half of the atoms that lie furthest from the defect. The atoms described are any hydroxyl's O, the nearest metal to any H on metal and, where electrons are trapped, the nearby metal or pair of metals whose spheres gain most s electrons in r²SCAN. Beside an H, those must also match the metals that hold the electrons in our DFT code. If that leaves no O or no metal, the most changed one is added, which is that within 4 Å whose 1s level the defect moves most, up or down. In, Ga and Zn count as bonded to O within 2.65, 2.35 and 2.5 Å, and to H within 2.45, 2.2 and 2.25, and H to O within 1.3. An initial-state shift can have the wrong sign beside a defect: in our first 450 or so defects, r²SCAN's hole added 0.4 to 1.0 eV at a hydroxyl, and took 0.3 to 1.0 eV from a metal with trapped electrons, 0.2 ± 0.1 from a hydride's metal and 0.1 ± 0.2 from an O beside a vacancy. Beside a charged defect that was alone, with no free carriers, the shifts would be roughly 0.2 eV higher for each positive charge and lower for each negative one, which can be 100% of them, and that isn't added. The few drawn atoms leave the zero of the shifts with a hole unsure by about 0.04 eV, or 8% of a shift of 0.5 eV. In five defects' cells, a cutoff of 600 eV or four k-points moved r²SCAN's shifts by at most 0.01 eV, or 2% of their mean size. Between gases, such shifts were within about 5% of those of PySCF with all electrons, though each metal had only two or three gases. No larger cell was tried, and no second code has repeated a film. Against hydroxyls' measured O 1s shifts in eight crystalline hydroxides and oxyhydroxides, r²SCAN's were 14% (0.16 eV) off on average, mostly too small, which passes our bar of 25%. LAK's and HSE06's were 12% off. In amorphous InGaZnO₄, ZnGa₂O₄ and ZnAl₂O₄, seven separations of O 1s from a metal's line, less the same in that metal's own oxide, were 92% (0.23 eV) off in r²SCAN, which misses that bar, though the sources themselves scatter by 0.1 to 0.3 eV. The shifts of metal–metal bonds in GaSe and InSe had the right sign and were 33% too small, but are too few for a test. No shift at a vacancy or a hydride was checked."], "members": [{"member": "cell 1, site 112", "r²SCAN": 0.15}, {"member": "cell 1, site 116", "r²SCAN": 0.06}, {"member": "cell 1, site 145", "note": "Its form lies over another that a wider search found at its site.", "r²SCAN": -0.12}, {"member": "cell 1, site 87", "r²SCAN": 0.0}, {"member": "cell 2, site 112", "r²SCAN": -0.04}, {"member": "cell 2, site 142", "r²SCAN": -0.08}, {"member": "cell 2, site 167", "r²SCAN": -0.03}, {"member": "cell 2, site 85", "r²SCAN": 0.1}, {"member": "cell 3, site 119", "r²SCAN": 0.01}, {"member": "cell 3, site 142", "r²SCAN": 0.05}, {"member": "cell 3, site 156", "r²SCAN": 0.04}, {"member": "cell 3, site 72", "r²SCAN": 0.07}, {"member": "cell 4, site 126", "r²SCAN": -0.01}, {"member": "cell 4, site 130", "r²SCAN": 0.04}, {"member": "cell 4, site 145", "r²SCAN": 0.13}, {"member": "cell 4, site 157", "r²SCAN": -0.12}, {"member": "cell 5, site 123", "r²SCAN": -0.3}, {"member": "cell 5, site 165", "r²SCAN": 0.02}, {"member": "cell 5, site 78", "r²SCAN": 0.02}, {"member": "cell 5, site 98", "r²SCAN": 0.08}, {"member": "cell 6, site 100", "r²SCAN": 0.02}, {"member": "cell 6, site 122", "r²SCAN": -0.04}, {"member": "cell 6, site 134", "r²SCAN": 0.01}, {"member": "cell 6, site 142", "r²SCAN": 0.0}, {"member": "cell 7, site 104", "r²SCAN": 0.02}, {"member": "cell 7, site 116", "r²SCAN": 0.07}, {"member": "cell 7, site 155", "r²SCAN": 0.06}, {"member": "cell 7, site 80", "r²SCAN": 0.0}, {"member": "cell 8, site 108", "note": "Its form leaves a lasting rearrangement of the film.", "r²SCAN": -0.05}, {"member": "cell 8, site 142", "r²SCAN": -0.05}, {"member": "cell 8, site 146", "note": "Its form leaves a lasting rearrangement of the film.", "r²SCAN": 0.02}, {"member": "cell 8, site 94", "r²SCAN": 0.14}]}, {"quantity": "the change from the perfect film in the number of the cell's O with an initial-state shift of over +0.8 eV at charge 0", "methods_and_checks": ["Plane-wave PAW DFT in VASP 6.6.1, with the potentials In_d, Ga_d_GW, Zn, O and H, at 450 eV, in a periodic amorphous cell of about 72 metal atoms, made self-consistent at the one k-point (¼, ¼, ¼). Each run begins with a rough one in PBEsol, which in a charged cell gives a BRMIX warning, as it starts from neutral atoms. Every run is a single point at a structure that r²SCAN relaxed in our DFT code, in a cell that a learned potential had quenched. A defect's structure is a minimum from a search about one site. It needn't be the lowest there, nor its charge the stable one. The cell has one defect for about 100 O, and a uniform background cancels any charge. Its O are matched to the perfect film's by the least movement, which also names any vacant site, and a distance from the defect is from the nearest of that site and its H. r²SCAN and LAK are meta-GGAs, and HSE06 is a screened hybrid. A shift is a core electron's binding energy, as XPS sees it, less its element's mean in the perfect cell. An initial-state shift has no hole, and is that of the depth of r²SCAN's 1s level, for the metals too. A shift with the hole comes from the cost in total energy of taking an electron from one atom's O 1s, In 3d, Ga 2p or Zn 2p shell and out of the cell, while the valence electrons relax, without spin, and the atoms and the other core electrons are held. That cost less the 1s level's depth is set against its mean over eight O, or two atoms of that metal, drawn at random from the perfect cell, and the difference is added to the initial-state shift. A defect's cell is aligned with the perfect one on the levels of the half of the atoms that lie furthest from the defect. The atoms described are any hydroxyl's O, the nearest metal to any H on metal and, where electrons are trapped, the nearby metal or pair of metals whose spheres gain most s electrons in r²SCAN. Beside an H, those must also match the metals that hold the electrons in our DFT code. If that leaves no O or no metal, the most changed one is added, which is that within 4 Å whose 1s level the defect moves most, up or down. In, Ga and Zn count as bonded to O within 2.65, 2.35 and 2.5 Å, and to H within 2.45, 2.2 and 2.25, and H to O within 1.3. An initial-state shift can have the wrong sign beside a defect: in our first 450 or so defects, r²SCAN's hole added 0.4 to 1.0 eV at a hydroxyl, and took 0.3 to 1.0 eV from a metal with trapped electrons, 0.2 ± 0.1 from a hydride's metal and 0.1 ± 0.2 from an O beside a vacancy. Beside a charged defect that was alone, with no free carriers, the shifts would be roughly 0.2 eV higher for each positive charge and lower for each negative one, which can be 100% of them, and that isn't added. The few drawn atoms leave the zero of the shifts with a hole unsure by about 0.04 eV, or 8% of a shift of 0.5 eV. In five defects' cells, a cutoff of 600 eV or four k-points moved r²SCAN's shifts by at most 0.01 eV, or 2% of their mean size. Between gases, such shifts were within about 5% of those of PySCF with all electrons, though each metal had only two or three gases. No larger cell was tried, and no second code has repeated a film. Against hydroxyls' measured O 1s shifts in eight crystalline hydroxides and oxyhydroxides, r²SCAN's were 14% (0.16 eV) off on average, mostly too small, which passes our bar of 25%. LAK's and HSE06's were 12% off. In amorphous InGaZnO₄, ZnGa₂O₄ and ZnAl₂O₄, seven separations of O 1s from a metal's line, less the same in that metal's own oxide, were 92% (0.23 eV) off in r²SCAN, which misses that bar, though the sources themselves scatter by 0.1 to 0.3 eV. The shifts of metal–metal bonds in GaSe and InSe had the right sign and were 33% too small, but are too few for a test. No shift at a vacancy or a hydride was checked."], "members": [{"member": "cell 1, site 112", "r²SCAN": 2.0}, {"member": "cell 1, site 116", "r²SCAN": 0.0}, {"member": "cell 1, site 145", "note": "Its form lies over another that a wider search found at its site.", "r²SCAN": 0.0}, {"member": "cell 1, site 87", "r²SCAN": 2.0}, {"member": "cell 2, site 112", "r²SCAN": -2.0}, {"member": "cell 2, site 142", "r²SCAN": -1.0}, {"member": "cell 2, site 167", "r²SCAN": 1.0}, {"member": "cell 2, site 85", "r²SCAN": -1.0}, {"member": "cell 3, site 119", "r²SCAN": 1.0}, {"member": "cell 3, site 142", "r²SCAN": 2.0}, {"member": "cell 3, site 156", "r²SCAN": 2.0}, {"member": "cell 3, site 72", "r²SCAN": 1.0}, {"member": "cell 4, site 126", "r²SCAN": -1.0}, {"member": "cell 4, site 130", "r²SCAN": 0.0}, {"member": "cell 4, site 145", "r²SCAN": 0.0}, {"member": "cell 4, site 157", "r²SCAN": 0.0}, {"member": "cell 5, site 123", "r²SCAN": 1.0}, {"member": "cell 5, site 165", "r²SCAN": 0.0}, {"member": "cell 5, site 78", "r²SCAN": 0.0}, {"member": "cell 5, site 98", "r²SCAN": 2.0}, {"member": "cell 6, site 100", "r²SCAN": 0.0}, {"member": "cell 6, site 122", "r²SCAN": -1.0}, {"member": "cell 6, site 134", "r²SCAN": 0.0}, {"member": "cell 6, site 142", "r²SCAN": 1.0}, {"member": "cell 7, site 104", "r²SCAN": 2.0}, {"member": "cell 7, site 116", "r²SCAN": 1.0}, {"member": "cell 7, site 155", "r²SCAN": 1.0}, {"member": "cell 7, site 80", "r²SCAN": 1.0}, {"member": "cell 8, site 108", "note": "Its form leaves a lasting rearrangement of the film.", "r²SCAN": 0.0}, {"member": "cell 8, site 142", "r²SCAN": -1.0}, {"member": "cell 8, site 146", "note": "Its form leaves a lasting rearrangement of the film.", "r²SCAN": 0.0}, {"member": "cell 8, site 94", "r²SCAN": 0.0}]}, {"quantity": "the change from the perfect film in the mean initial-state shift of the O within 4 Å of the defect at charge +2, in eV", "methods_and_checks": ["Plane-wave PAW DFT in VASP 6.6.1, with the potentials In_d, Ga_d_GW, Zn, O and H, at 450 eV, in a periodic amorphous cell of about 72 metal atoms, made self-consistent at the one k-point (¼, ¼, ¼). Each run begins with a rough one in PBEsol, which in a charged cell gives a BRMIX warning, as it starts from neutral atoms. Every run is a single point at a structure that r²SCAN relaxed in our DFT code, in a cell that a learned potential had quenched. A defect's structure is a minimum from a search about one site. It needn't be the lowest there, nor its charge the stable one. The cell has one defect for about 100 O, and a uniform background cancels any charge. Its O are matched to the perfect film's by the least movement, which also names any vacant site, and a distance from the defect is from the nearest of that site and its H. r²SCAN and LAK are meta-GGAs, and HSE06 is a screened hybrid. A shift is a core electron's binding energy, as XPS sees it, less its element's mean in the perfect cell. An initial-state shift has no hole, and is that of the depth of r²SCAN's 1s level, for the metals too. A shift with the hole comes from the cost in total energy of taking an electron from one atom's O 1s, In 3d, Ga 2p or Zn 2p shell and out of the cell, while the valence electrons relax, without spin, and the atoms and the other core electrons are held. That cost less the 1s level's depth is set against its mean over eight O, or two atoms of that metal, drawn at random from the perfect cell, and the difference is added to the initial-state shift. A defect's cell is aligned with the perfect one on the levels of the half of the atoms that lie furthest from the defect. The atoms described are any hydroxyl's O, the nearest metal to any H on metal and, where electrons are trapped, the nearby metal or pair of metals whose spheres gain most s electrons in r²SCAN. Beside an H, those must also match the metals that hold the electrons in our DFT code. If that leaves no O or no metal, the most changed one is added, which is that within 4 Å whose 1s level the defect moves most, up or down. In, Ga and Zn count as bonded to O within 2.65, 2.35 and 2.5 Å, and to H within 2.45, 2.2 and 2.25, and H to O within 1.3. An initial-state shift can have the wrong sign beside a defect: in our first 450 or so defects, r²SCAN's hole added 0.4 to 1.0 eV at a hydroxyl, and took 0.3 to 1.0 eV from a metal with trapped electrons, 0.2 ± 0.1 from a hydride's metal and 0.1 ± 0.2 from an O beside a vacancy. Beside a charged defect that was alone, with no free carriers, the shifts would be roughly 0.2 eV higher for each positive charge and lower for each negative one, which can be 100% of them, and that isn't added. The few drawn atoms leave the zero of the shifts with a hole unsure by about 0.04 eV, or 8% of a shift of 0.5 eV. In five defects' cells, a cutoff of 600 eV or four k-points moved r²SCAN's shifts by at most 0.01 eV, or 2% of their mean size. Between gases, such shifts were within about 5% of those of PySCF with all electrons, though each metal had only two or three gases. No larger cell was tried, and no second code has repeated a film. Against hydroxyls' measured O 1s shifts in eight crystalline hydroxides and oxyhydroxides, r²SCAN's were 14% (0.16 eV) off on average, mostly too small, which passes our bar of 25%. LAK's and HSE06's were 12% off. In amorphous InGaZnO₄, ZnGa₂O₄ and ZnAl₂O₄, seven separations of O 1s from a metal's line, less the same in that metal's own oxide, were 92% (0.23 eV) off in r²SCAN, which misses that bar, though the sources themselves scatter by 0.1 to 0.3 eV. The shifts of metal–metal bonds in GaSe and InSe had the right sign and were 33% too small, but are too few for a test. No shift at a vacancy or a hydride was checked."], "members": [{"member": "cell 1, site 112"}, {"member": "cell 1, site 116", "r²SCAN": 0.08}, {"member": "cell 1, site 145", "r²SCAN": 0.52}, {"member": "cell 1, site 87", "r²SCAN": 0.23}, {"member": "cell 2, site 112", "note": "Its form leaves a lasting rearrangement of the film.", "r²SCAN": -0.01}, {"member": "cell 2, site 142", "note": "Its form leaves a lasting rearrangement of the film.", "r²SCAN": 0.05}, {"member": "cell 2, site 167", "note": "Its form leaves a lasting rearrangement of the film.", "r²SCAN": -0.01}, {"member": "cell 2, site 85", "note": "Its form lies over another that a wider search found at its site.", "r²SCAN": 0.52}, {"member": "cell 3, site 119", "r²SCAN": 0.04}, {"member": "cell 3, site 142", "note": "Its form leaves a lasting rearrangement of the film.", "r²SCAN": 0.18}, {"member": "cell 3, site 156", "r²SCAN": 0.13}, {"member": "cell 3, site 72", "note": "Its form leaves a lasting rearrangement of the film.", "r²SCAN": 0.28}, {"member": "cell 4, site 126"}, {"member": "cell 4, site 130", "note": "Its form leaves a lasting rearrangement of the film.", "r²SCAN": 0.26}, {"member": "cell 4, site 145", "note": "Its form leaves a lasting rearrangement of the film.", "r²SCAN": 0.23}, {"member": "cell 4, site 157", "r²SCAN": 0.0}, {"member": "cell 5, site 123", "r²SCAN": 0.12}, {"member": "cell 5, site 165", "r²SCAN": 0.12}, {"member": "cell 5, site 78", "r²SCAN": 0.12}, {"member": "cell 5, site 98", "note": "Its form leaves a lasting rearrangement of the film. Its form lies over another that a wider search found at its site.", "r²SCAN": 0.3}, {"member": "cell 6, site 100", "r²SCAN": 0.12}, {"member": "cell 6, site 122", "r²SCAN": 0.47}, {"member": "cell 6, site 134", "r²SCAN": 0.06}, {"member": "cell 6, site 142", "note": "Its form lies over another that a wider search found at its site.", "r²SCAN": -0.13}, {"member": "cell 7, site 104", "note": "Its form leaves a lasting rearrangement of the film.", "r²SCAN": 0.14}, {"member": "cell 7, site 116", "r²SCAN": 0.08}, {"member": "cell 7, site 155", "note": "Its form lies over another that a wider search found at its site.", "r²SCAN": 0.44}, {"member": "cell 7, site 80"}, {"member": "cell 8, site 108", "note": "Its form lies over another that a wider search found at its site.", "r²SCAN": 0.31}, {"member": "cell 8, site 108, from a later search", "note": "Its form leaves a lasting rearrangement of the film.", "r²SCAN": 0.24}, {"member": "cell 8, site 142", "note": "Its form leaves a lasting rearrangement of the film.", "r²SCAN": 0.02}, {"member": "cell 8, site 146", "r²SCAN": 0.36}, {"member": "cell 8, site 94", "r²SCAN": 0.18}]}, {"quantity": "the change from the perfect film in the number of the cell's O with an initial-state shift of over +0.8 eV at charge +2", "methods_and_checks": ["Plane-wave PAW DFT in VASP 6.6.1, with the potentials In_d, Ga_d_GW, Zn, O and H, at 450 eV, in a periodic amorphous cell of about 72 metal atoms, made self-consistent at the one k-point (¼, ¼, ¼). Each run begins with a rough one in PBEsol, which in a charged cell gives a BRMIX warning, as it starts from neutral atoms. Every run is a single point at a structure that r²SCAN relaxed in our DFT code, in a cell that a learned potential had quenched. A defect's structure is a minimum from a search about one site. It needn't be the lowest there, nor its charge the stable one. The cell has one defect for about 100 O, and a uniform background cancels any charge. Its O are matched to the perfect film's by the least movement, which also names any vacant site, and a distance from the defect is from the nearest of that site and its H. r²SCAN and LAK are meta-GGAs, and HSE06 is a screened hybrid. A shift is a core electron's binding energy, as XPS sees it, less its element's mean in the perfect cell. An initial-state shift has no hole, and is that of the depth of r²SCAN's 1s level, for the metals too. A shift with the hole comes from the cost in total energy of taking an electron from one atom's O 1s, In 3d, Ga 2p or Zn 2p shell and out of the cell, while the valence electrons relax, without spin, and the atoms and the other core electrons are held. That cost less the 1s level's depth is set against its mean over eight O, or two atoms of that metal, drawn at random from the perfect cell, and the difference is added to the initial-state shift. A defect's cell is aligned with the perfect one on the levels of the half of the atoms that lie furthest from the defect. The atoms described are any hydroxyl's O, the nearest metal to any H on metal and, where electrons are trapped, the nearby metal or pair of metals whose spheres gain most s electrons in r²SCAN. Beside an H, those must also match the metals that hold the electrons in our DFT code. If that leaves no O or no metal, the most changed one is added, which is that within 4 Å whose 1s level the defect moves most, up or down. In, Ga and Zn count as bonded to O within 2.65, 2.35 and 2.5 Å, and to H within 2.45, 2.2 and 2.25, and H to O within 1.3. An initial-state shift can have the wrong sign beside a defect: in our first 450 or so defects, r²SCAN's hole added 0.4 to 1.0 eV at a hydroxyl, and took 0.3 to 1.0 eV from a metal with trapped electrons, 0.2 ± 0.1 from a hydride's metal and 0.1 ± 0.2 from an O beside a vacancy. Beside a charged defect that was alone, with no free carriers, the shifts would be roughly 0.2 eV higher for each positive charge and lower for each negative one, which can be 100% of them, and that isn't added. The few drawn atoms leave the zero of the shifts with a hole unsure by about 0.04 eV, or 8% of a shift of 0.5 eV. In five defects' cells, a cutoff of 600 eV or four k-points moved r²SCAN's shifts by at most 0.01 eV, or 2% of their mean size. Between gases, such shifts were within about 5% of those of PySCF with all electrons, though each metal had only two or three gases. No larger cell was tried, and no second code has repeated a film. Against hydroxyls' measured O 1s shifts in eight crystalline hydroxides and oxyhydroxides, r²SCAN's were 14% (0.16 eV) off on average, mostly too small, which passes our bar of 25%. LAK's and HSE06's were 12% off. In amorphous InGaZnO₄, ZnGa₂O₄ and ZnAl₂O₄, seven separations of O 1s from a metal's line, less the same in that metal's own oxide, were 92% (0.23 eV) off in r²SCAN, which misses that bar, though the sources themselves scatter by 0.1 to 0.3 eV. The shifts of metal–metal bonds in GaSe and InSe had the right sign and were 33% too small, but are too few for a test. No shift at a vacancy or a hydride was checked."], "members": [{"member": "cell 1, site 112", "r²SCAN": 0.0}, {"member": "cell 1, site 116", "r²SCAN": 3.0}, {"member": "cell 1, site 145", "r²SCAN": 3.0}, {"member": "cell 1, site 87", "r²SCAN": 0.0}, {"member": "cell 2, site 112", "note": "Its form leaves a lasting rearrangement of the film.", "r²SCAN": 0.0}, {"member": "cell 2, site 142", "note": "Its form leaves a lasting rearrangement of the film.", "r²SCAN": -1.0}, {"member": "cell 2, site 167", "note": "Its form leaves a lasting rearrangement of the film.", "r²SCAN": 2.0}, {"member": "cell 2, site 85", "note": "Its form lies over another that a wider search found at its site.", "r²SCAN": 1.0}, {"member": "cell 3, site 119", "r²SCAN": 2.0}, {"member": "cell 3, site 142", "note": "Its form leaves a lasting rearrangement of the film.", "r²SCAN": 1.0}, {"member": "cell 3, site 156", "r²SCAN": 1.0}, {"member": "cell 3, site 72", "note": "Its form leaves a lasting rearrangement of the film.", "r²SCAN": 1.0}, {"member": "cell 4, site 126", "r²SCAN": 0.0}, {"member": "cell 4, site 130", "note": "Its form leaves a lasting rearrangement of the film.", "r²SCAN": 0.0}, {"member": "cell 4, site 145", "note": "Its form leaves a lasting rearrangement of the film.", "r²SCAN": 3.0}, {"member": "cell 4, site 157", "r²SCAN": 2.0}, {"member": "cell 5, site 123", "r²SCAN": 2.0}, {"member": "cell 5, site 165", "r²SCAN": 4.0}, {"member": "cell 5, site 78", "r²SCAN": 0.0}, {"member": "cell 5, site 98", "note": "Its form leaves a lasting rearrangement of the film. Its form lies over another that a wider search found at its site.", "r²SCAN": 2.0}, {"member": "cell 6, site 100", "r²SCAN": 1.0}, {"member": "cell 6, site 122", "r²SCAN": 3.0}, {"member": "cell 6, site 134", "r²SCAN": -1.0}, {"member": "cell 6, site 142", "note": "Its form lies over another that a wider search found at its site.", "r²SCAN": 2.0}, {"member": "cell 7, site 104", "note": "Its form leaves a lasting rearrangement of the film.", "r²SCAN": 1.0}, {"member": "cell 7, site 116", "r²SCAN": 3.0}, {"member": "cell 7, site 155", "note": "Its form lies over another that a wider search found at its site.", "r²SCAN": 4.0}, {"member": "cell 7, site 80", "r²SCAN": 2.0}, {"member": "cell 8, site 108", "note": "Its form lies over another that a wider search found at its site.", "r²SCAN": 0.0}, {"member": "cell 8, site 108, from a later search", "note": "Its form leaves a lasting rearrangement of the film.", "r²SCAN": 0.0}, {"member": "cell 8, site 142", "note": "Its form leaves a lasting rearrangement of the film.", "r²SCAN": 3.0}, {"member": "cell 8, site 146", "r²SCAN": 0.0}, {"member": "cell 8, site 94", "r²SCAN": 1.0}]}, {"quantity": "the Ga 2p shift of a metal with a share of the trapped electrons at charge 0, with the hole, in eV", "methods_and_checks": ["Plane-wave PAW DFT in VASP 6.6.1, with the potentials In_d, Ga_d_GW, Zn, O and H, at 450 eV, in a periodic amorphous cell of about 72 metal atoms, made self-consistent at the one k-point (¼, ¼, ¼). Each run begins with a rough one in PBEsol, which in a charged cell gives a BRMIX warning, as it starts from neutral atoms. Every run is a single point at a structure that r²SCAN relaxed in our DFT code, in a cell that a learned potential had quenched. A defect's structure is a minimum from a search about one site. It needn't be the lowest there, nor its charge the stable one. The cell has one defect for about 100 O, and a uniform background cancels any charge. Its O are matched to the perfect film's by the least movement, which also names any vacant site, and a distance from the defect is from the nearest of that site and its H. r²SCAN and LAK are meta-GGAs, and HSE06 is a screened hybrid. A shift is a core electron's binding energy, as XPS sees it, less its element's mean in the perfect cell. An initial-state shift has no hole, and is that of the depth of r²SCAN's 1s level, for the metals too. A shift with the hole comes from the cost in total energy of taking an electron from one atom's O 1s, In 3d, Ga 2p or Zn 2p shell and out of the cell, while the valence electrons relax, without spin, and the atoms and the other core electrons are held. That cost less the 1s level's depth is set against its mean over eight O, or two atoms of that metal, drawn at random from the perfect cell, and the difference is added to the initial-state shift. A defect's cell is aligned with the perfect one on the levels of the half of the atoms that lie furthest from the defect. The atoms described are any hydroxyl's O, the nearest metal to any H on metal and, where electrons are trapped, the nearby metal or pair of metals whose spheres gain most s electrons in r²SCAN. Beside an H, those must also match the metals that hold the electrons in our DFT code. If that leaves no O or no metal, the most changed one is added, which is that within 4 Å whose 1s level the defect moves most, up or down. In, Ga and Zn count as bonded to O within 2.65, 2.35 and 2.5 Å, and to H within 2.45, 2.2 and 2.25, and H to O within 1.3. An initial-state shift can have the wrong sign beside a defect: in our first 450 or so defects, r²SCAN's hole added 0.4 to 1.0 eV at a hydroxyl, and took 0.3 to 1.0 eV from a metal with trapped electrons, 0.2 ± 0.1 from a hydride's metal and 0.1 ± 0.2 from an O beside a vacancy. Beside a charged defect that was alone, with no free carriers, the shifts would be roughly 0.2 eV higher for each positive charge and lower for each negative one, which can be 100% of them, and that isn't added. The few drawn atoms leave the zero of the shifts with a hole unsure by about 0.04 eV, or 8% of a shift of 0.5 eV. In five defects' cells, a cutoff of 600 eV or four k-points moved r²SCAN's shifts by at most 0.01 eV, or 2% of their mean size. Between gases, such shifts were within about 5% of those of PySCF with all electrons, though each metal had only two or three gases. No larger cell was tried, and no second code has repeated a film. Against hydroxyls' measured O 1s shifts in eight crystalline hydroxides and oxyhydroxides, r²SCAN's were 14% (0.16 eV) off on average, mostly too small, which passes our bar of 25%. LAK's and HSE06's were 12% off. In amorphous InGaZnO₄, ZnGa₂O₄ and ZnAl₂O₄, seven separations of O 1s from a metal's line, less the same in that metal's own oxide, were 92% (0.23 eV) off in r²SCAN, which misses that bar, though the sources themselves scatter by 0.1 to 0.3 eV. The shifts of metal–metal bonds in GaSe and InSe had the right sign and were 33% too small, but are too few for a test. No shift at a vacancy or a hydride was checked."], "members": [{"r²SCAN": -0.37, "LAK": -0.38, "HSE06": -0.41}, {"HSE06": -0.3}, {"member": "cell 1, site 116, Ga 15 (3 O)", "r²SCAN": -0.41, "LAK": -0.43, "HSE06": -0.45}, {"member": "cell 1, site 116, Ga 21 (3 O)", "r²SCAN": -0.18, "LAK": -0.18, "HSE06": -0.2}, {"member": "cell 1, site 145, Ga 39 (3 O)", "note": "Its form lies over another that a wider search found at its site.", "r²SCAN": -0.58, "LAK": -0.62, "HSE06": -0.61}, {"r²SCAN": -0.37, "LAK": -0.4, "HSE06": -0.4}, {"r²SCAN": -0.33, "LAK": -0.34, "HSE06": -0.38}, {"member": "cell 2, site 142, Ga 22 (3 O)", "r²SCAN": -0.3, "LAK": -0.33, "HSE06": -0.33}, {"member": "cell 2, site 142, Ga 42 (3 O)", "r²SCAN": -0.12, "LAK": -0.15, "HSE06": -0.15}, {"member": "cell 2, site 85, Ga 14 (3 O)", "r²SCAN": -0.2, "LAK": -0.21, "HSE06": -0.24}, {"member": "cell 3, site 119, Ga 46 (3 O)", "r²SCAN": -0.43, "LAK": -0.44, "HSE06": -0.48}, {"member": "cell 3, site 142, Ga 28 (3 O)", "r²SCAN": -0.5, "LAK": -0.56, "HSE06": -0.52}, {"member": "cell 3, site 156, Ga 13 (3 O)", "r²SCAN": -0.6, "LAK": -0.63, "HSE06": -0.63}, {"member": "cell 3, site 156, Ga 32 (3 O)", "LAK": -0.63, "HSE06": -0.62}, {"member": "cell 3, site 72, Ga 15 (3 O)", "r²SCAN": -0.77, "HSE06": -0.83}, {"member": "cell 4, site 126, Ga 37 (3 O)", "r²SCAN": -0.63, "LAK": -0.65, "HSE06": -0.66}, {"member": "cell 4, site 130, Ga 40 (3 O)", "HSE06": -0.23}, {"member": "cell 4, site 145, Ga 46 (4 O)", "r²SCAN": 0.25, "HSE06": 0.28}, {"member": "cell 4, site 157, Ga 13 (3 O)", "r²SCAN": -0.65, "LAK": -0.67, "HSE06": -0.69}, {"member": "cell 4, site 157, Ga 34 (3 O)", "r²SCAN": -0.1, "LAK": -0.1, "HSE06": -0.1}, {"member": "cell 5, site 123, Ga 15 (4 O)", "r²SCAN": -0.62, "LAK": -0.66, "HSE06": -0.65}, {"member": "cell 5, site 165, Ga 36 (3 O)", "r²SCAN": -0.32, "LAK": -0.3, "HSE06": -0.31}, {"member": "cell 5, site 165, Ga 44 (3 O)", "r²SCAN": -0.41, "LAK": -0.39, "HSE06": -0.43}, {"member": "cell 5, site 78, Ga 28 (3 O)", "r²SCAN": -0.12, "LAK": -0.1, "HSE06": -0.15}, {"member": "cell 6, site 122, Ga 34 (3 O)", "r²SCAN": -0.58, "LAK": -0.58, "HSE06": -0.6}, {"member": "cell 6, site 134, Ga 15 (3 O)", "r²SCAN": 0.07, "LAK": 0.07, "HSE06": 0.11}, {"member": "cell 6, site 134, Ga 16 (3 O)", "r²SCAN": -0.02, "LAK": -0.02, "HSE06": 0.0}, {"member": "cell 6, site 142, Ga 30 (3 O)", "r²SCAN": 0.2, "LAK": 0.23, "HSE06": 0.25}, {"member": "cell 6, site 142, Ga 32 (3 O)", "r²SCAN": -0.1, "LAK": -0.1, "HSE06": -0.06}, {"member": "cell 7, site 104, Ga 32 (3 O)", "r²SCAN": -0.3, "LAK": -0.32, "HSE06": -0.33}, {"member": "cell 7, site 104, Ga 37 (3 O)", "LAK": -0.18, "HSE06": -0.21}, {"member": "cell 8, site 108, Ga 28 (3 O)", "note": "Its form leaves a lasting rearrangement of the film.", "r²SCAN": -0.65, "LAK": -0.69, "HSE06": -0.7}, {"member": "cell 8, site 142, Ga 42 (3 O)", "r²SCAN": -0.1, "LAK": -0.11, "HSE06": -0.11}, {"member": "cell 8, site 94, Ga 25 (4 O)", "r²SCAN": -0.29, "LAK": -0.3, "HSE06": -0.31}, {"member": "cell 8, site 94, Ga 43 (3 O)", "r²SCAN": -0.49, "LAK": -0.51, "HSE06": -0.51}]}, {"quantity": "the Ga 2p shift of the most changed metal within 4 Å at charge +2, with the hole, in eV", "methods_and_checks": ["Plane-wave PAW DFT in VASP 6.6.1, with the potentials In_d, Ga_d_GW, Zn, O and H, at 450 eV, in a periodic amorphous cell of about 72 metal atoms, made self-consistent at the one k-point (¼, ¼, ¼). Each run begins with a rough one in PBEsol, which in a charged cell gives a BRMIX warning, as it starts from neutral atoms. Every run is a single point at a structure that r²SCAN relaxed in our DFT code, in a cell that a learned potential had quenched. A defect's structure is a minimum from a search about one site. It needn't be the lowest there, nor its charge the stable one. The cell has one defect for about 100 O, and a uniform background cancels any charge. Its O are matched to the perfect film's by the least movement, which also names any vacant site, and a distance from the defect is from the nearest of that site and its H. r²SCAN and LAK are meta-GGAs, and HSE06 is a screened hybrid. A shift is a core electron's binding energy, as XPS sees it, less its element's mean in the perfect cell. An initial-state shift has no hole, and is that of the depth of r²SCAN's 1s level, for the metals too. A shift with the hole comes from the cost in total energy of taking an electron from one atom's O 1s, In 3d, Ga 2p or Zn 2p shell and out of the cell, while the valence electrons relax, without spin, and the atoms and the other core electrons are held. That cost less the 1s level's depth is set against its mean over eight O, or two atoms of that metal, drawn at random from the perfect cell, and the difference is added to the initial-state shift. A defect's cell is aligned with the perfect one on the levels of the half of the atoms that lie furthest from the defect. The atoms described are any hydroxyl's O, the nearest metal to any H on metal and, where electrons are trapped, the nearby metal or pair of metals whose spheres gain most s electrons in r²SCAN. Beside an H, those must also match the metals that hold the electrons in our DFT code. If that leaves no O or no metal, the most changed one is added, which is that within 4 Å whose 1s level the defect moves most, up or down. In, Ga and Zn count as bonded to O within 2.65, 2.35 and 2.5 Å, and to H within 2.45, 2.2 and 2.25, and H to O within 1.3. An initial-state shift can have the wrong sign beside a defect: in our first 450 or so defects, r²SCAN's hole added 0.4 to 1.0 eV at a hydroxyl, and took 0.3 to 1.0 eV from a metal with trapped electrons, 0.2 ± 0.1 from a hydride's metal and 0.1 ± 0.2 from an O beside a vacancy. Beside a charged defect that was alone, with no free carriers, the shifts would be roughly 0.2 eV higher for each positive charge and lower for each negative one, which can be 100% of them, and that isn't added. The few drawn atoms leave the zero of the shifts with a hole unsure by about 0.04 eV, or 8% of a shift of 0.5 eV. In five defects' cells, a cutoff of 600 eV or four k-points moved r²SCAN's shifts by at most 0.01 eV, or 2% of their mean size. Between gases, such shifts were within about 5% of those of PySCF with all electrons, though each metal had only two or three gases. No larger cell was tried, and no second code has repeated a film. Against hydroxyls' measured O 1s shifts in eight crystalline hydroxides and oxyhydroxides, r²SCAN's were 14% (0.16 eV) off on average, mostly too small, which passes our bar of 25%. LAK's and HSE06's were 12% off. In amorphous InGaZnO₄, ZnGa₂O₄ and ZnAl₂O₄, seven separations of O 1s from a metal's line, less the same in that metal's own oxide, were 92% (0.23 eV) off in r²SCAN, which misses that bar, though the sources themselves scatter by 0.1 to 0.3 eV. The shifts of metal–metal bonds in GaSe and InSe had the right sign and were 33% too small, but are too few for a test. No shift at a vacancy or a hydride was checked."], "members": [{"member": "cell 1, site 116, Ga 21 (4 O)", "LAK": 0.59, "HSE06": 0.59}, {"member": "cell 1, site 145, Ga 39 (4 O)", "r²SCAN": 0.69, "LAK": 0.71, "HSE06": 0.76}, {"member": "cell 2, site 142, Ga 42 (4 O)", "note": "Its form leaves a lasting rearrangement of the film.", "r²SCAN": 0.66, "LAK": 0.68, "HSE06": 0.69}, {"member": "cell 3, site 156, Ga 13 (4 O)", "r²SCAN": 0.42, "LAK": 0.39, "HSE06": 0.46}, {"member": "cell 4, site 145, Ga 46 (4 O)", "note": "Its form leaves a lasting rearrangement of the film.", "r²SCAN": 0.69, "LAK": 0.71, "HSE06": 0.74}, {"member": "cell 5, site 123, Ga 15 (4 O)", "r²SCAN": 0.84, "HSE06": 0.93}, {"member": "cell 5, site 98, Ga 13 (4 O)", "note": "Its form leaves a lasting rearrangement of the film. Its form lies over another that a wider search found at its site."}, {"member": "cell 6, site 100, Ga 46 (4 O)", "r²SCAN": 0.44, "LAK": 0.43, "HSE06": 0.49}, {"member": "cell 6, site 122, Ga 29 (4 O)", "r²SCAN": 0.38, "LAK": 0.38, "HSE06": 0.43}, {"member": "cell 7, site 155, Ga 31 (4 O)", "note": "Its form lies over another that a wider search found at its site.", "r²SCAN": 0.68, "LAK": 0.7, "HSE06": 0.73}, {"member": "cell 8, site 108, from a later search, Ga 34 (4 O)", "note": "Its form leaves a lasting rearrangement of the film.", "r²SCAN": 0.18, "LAK": 0.18, "HSE06": 0.2}, {"member": "cell 8, site 142, Ga 14 (4 O)", "note": "Its form leaves a lasting rearrangement of the film.", "r²SCAN": 0.6, "LAK": 0.59, "HSE06": 0.66}, {"member": "cell 8, site 94, Ga 34 (4 O)", "r²SCAN": 0.69, "LAK": 0.72, "HSE06": 0.73}]}, {"quantity": "the O 1s shift of the most changed O within 4 Å at charge 0, with the hole, in eV", "methods_and_checks": ["Plane-wave PAW DFT in VASP 6.6.1, with the potentials In_d, Ga_d_GW, Zn, O and H, at 450 eV, in a periodic amorphous cell of about 72 metal atoms, made self-consistent at the one k-point (¼, ¼, ¼). Each run begins with a rough one in PBEsol, which in a charged cell gives a BRMIX warning, as it starts from neutral atoms. Every run is a single point at a structure that r²SCAN relaxed in our DFT code, in a cell that a learned potential had quenched. A defect's structure is a minimum from a search about one site. It needn't be the lowest there, nor its charge the stable one. The cell has one defect for about 100 O, and a uniform background cancels any charge. Its O are matched to the perfect film's by the least movement, which also names any vacant site, and a distance from the defect is from the nearest of that site and its H. r²SCAN and LAK are meta-GGAs, and HSE06 is a screened hybrid. A shift is a core electron's binding energy, as XPS sees it, less its element's mean in the perfect cell. An initial-state shift has no hole, and is that of the depth of r²SCAN's 1s level, for the metals too. A shift with the hole comes from the cost in total energy of taking an electron from one atom's O 1s, In 3d, Ga 2p or Zn 2p shell and out of the cell, while the valence electrons relax, without spin, and the atoms and the other core electrons are held. That cost less the 1s level's depth is set against its mean over eight O, or two atoms of that metal, drawn at random from the perfect cell, and the difference is added to the initial-state shift. A defect's cell is aligned with the perfect one on the levels of the half of the atoms that lie furthest from the defect. The atoms described are any hydroxyl's O, the nearest metal to any H on metal and, where electrons are trapped, the nearby metal or pair of metals whose spheres gain most s electrons in r²SCAN. Beside an H, those must also match the metals that hold the electrons in our DFT code. If that leaves no O or no metal, the most changed one is added, which is that within 4 Å whose 1s level the defect moves most, up or down. In, Ga and Zn count as bonded to O within 2.65, 2.35 and 2.5 Å, and to H within 2.45, 2.2 and 2.25, and H to O within 1.3. An initial-state shift can have the wrong sign beside a defect: in our first 450 or so defects, r²SCAN's hole added 0.4 to 1.0 eV at a hydroxyl, and took 0.3 to 1.0 eV from a metal with trapped electrons, 0.2 ± 0.1 from a hydride's metal and 0.1 ± 0.2 from an O beside a vacancy. Beside a charged defect that was alone, with no free carriers, the shifts would be roughly 0.2 eV higher for each positive charge and lower for each negative one, which can be 100% of them, and that isn't added. The few drawn atoms leave the zero of the shifts with a hole unsure by about 0.04 eV, or 8% of a shift of 0.5 eV. In five defects' cells, a cutoff of 600 eV or four k-points moved r²SCAN's shifts by at most 0.01 eV, or 2% of their mean size. Between gases, such shifts were within about 5% of those of PySCF with all electrons, though each metal had only two or three gases. No larger cell was tried, and no second code has repeated a film. Against hydroxyls' measured O 1s shifts in eight crystalline hydroxides and oxyhydroxides, r²SCAN's were 14% (0.16 eV) off on average, mostly too small, which passes our bar of 25%. LAK's and HSE06's were 12% off. In amorphous InGaZnO₄, ZnGa₂O₄ and ZnAl₂O₄, seven separations of O 1s from a metal's line, less the same in that metal's own oxide, were 92% (0.23 eV) off in r²SCAN, which misses that bar, though the sources themselves scatter by 0.1 to 0.3 eV. The shifts of metal–metal bonds in GaSe and InSe had the right sign and were 33% too small, but are too few for a test. No shift at a vacancy or a hydride was checked."], "members": [{"r²SCAN": 0.77, "LAK": 0.78, "HSE06": 0.79}, {"member": "cell 1, site 116, O 132 (InGa2)", "r²SCAN": 0.63, "LAK": 0.68, "HSE06": 0.67}, {"member": "cell 1, site 145, O 130 (GaZn2)", "note": "Its form lies over another that a wider search found at its site.", "r²SCAN": -0.32, "LAK": -0.34, "HSE06": -0.35}, {"member": "cell 1, site 87, O 117 (Ga2Zn)", "r²SCAN": 0.35, "LAK": 0.36, "HSE06": 0.34}, {"r²SCAN": -0.46, "LAK": -0.49, "HSE06": -0.5}, {"member": "cell 2, site 142, O 98 (InGa2Zn)", "r²SCAN": 0.29, "LAK": 0.28, "HSE06": 0.3}, {"member": "cell 2, site 167, O 86 (Ga2Zn)", "r²SCAN": -0.03, "LAK": -0.02, "HSE06": -0.03}, {"member": "cell 2, site 85, O 122 (Ga2Zn2)", "r²SCAN": 0.5, "LAK": 0.48, "HSE06": 0.5}, {"member": "cell 3, site 119, O 107 (InGa2)", "r²SCAN": 0.6, "LAK": 0.62, "HSE06": 0.65}, {"r²SCAN": 0.9, "LAK": 0.91, "HSE06": 0.94}, {"member": "cell 3, site 156, O 148 (InGa3)", "r²SCAN": 0.83, "LAK": 0.83, "HSE06": 0.86}, {"member": "cell 3, site 72, O 131 (GaZn3)", "r²SCAN": 0.21, "LAK": 0.21, "HSE06": 0.22}, {"member": "cell 4, site 126, O 76 (GaZn3)", "LAK": -0.61, "HSE06": -0.63}, {"member": "cell 4, site 130, O 110 (InGa2)", "r²SCAN": -0.11, "LAK": -0.14, "HSE06": -0.13}, {"member": "cell 4, site 145, O 122 (InGa2Zn)", "r²SCAN": 0.32, "LAK": 0.28, "HSE06": 0.31}, {"member": "cell 4, site 157, O 153 (Ga2Zn)", "LAK": -0.21, "HSE06": -0.22}, {"member": "cell 5, site 123, O 74 (Ga2Zn)", "LAK": -0.86, "HSE06": -0.86}, {"member": "cell 5, site 165, O 142 (Ga3)", "LAK": 0.29, "HSE06": 0.29}, {"member": "cell 5, site 78, O 145 (InGaZn)", "r²SCAN": -0.11, "LAK": -0.1, "HSE06": -0.1}, {"r²SCAN": 0.12, "LAK": 0.08, "HSE06": 0.12}, {"member": "cell 6, site 100, O 78 (Ga2Zn)", "r²SCAN": 0.22, "LAK": 0.21, "HSE06": 0.22}, {"r²SCAN": -0.4, "LAK": -0.42, "HSE06": -0.44}, {"member": "cell 6, site 134, O 75 (InGa2Zn)", "r²SCAN": 0.28, "HSE06": 0.28}, {"member": "cell 6, site 142, O 121 (Ga2Zn)", "r²SCAN": -0.15, "LAK": -0.15}, {"member": "cell 7, site 104, O 161 (InGaZn)", "r²SCAN": -0.31, "LAK": -0.32, "HSE06": -0.32}, {"member": "cell 7, site 116, O 101 (GaZn3)", "r²SCAN": 0.13, "LAK": 0.11, "HSE06": 0.14}, {"member": "cell 7, site 155, O 94 (InGaZn2)", "LAK": 0.24, "HSE06": 0.28}, {"member": "cell 7, site 80, O 123 (GaZn2)", "r²SCAN": -0.09, "LAK": -0.12, "HSE06": -0.15}, {"member": "cell 8, site 108, O 151 (Ga2Zn)", "note": "Its form leaves a lasting rearrangement of the film.", "r²SCAN": -0.05, "LAK": -0.04, "HSE06": -0.05}, {"r²SCAN": -0.14, "LAK": -0.12, "HSE06": -0.14}, {"member": "cell 8, site 146, O 136 (InGaZn)", "note": "Its form leaves a lasting rearrangement of the film.", "r²SCAN": -0.36, "LAK": -0.36, "HSE06": -0.36}, {"member": "cell 8, site 94, O 83 (InGa3)", "LAK": 0.18, "HSE06": 0.23}]}, {"quantity": "the O 1s shift of the most changed O within 4 Å at charge +2, with the hole, in eV", "methods_and_checks": ["Plane-wave PAW DFT in VASP 6.6.1, with the potentials In_d, Ga_d_GW, Zn, O and H, at 450 eV, in a periodic amorphous cell of about 72 metal atoms, made self-consistent at the one k-point (¼, ¼, ¼). Each run begins with a rough one in PBEsol, which in a charged cell gives a BRMIX warning, as it starts from neutral atoms. Every run is a single point at a structure that r²SCAN relaxed in our DFT code, in a cell that a learned potential had quenched. A defect's structure is a minimum from a search about one site. It needn't be the lowest there, nor its charge the stable one. The cell has one defect for about 100 O, and a uniform background cancels any charge. Its O are matched to the perfect film's by the least movement, which also names any vacant site, and a distance from the defect is from the nearest of that site and its H. r²SCAN and LAK are meta-GGAs, and HSE06 is a screened hybrid. A shift is a core electron's binding energy, as XPS sees it, less its element's mean in the perfect cell. An initial-state shift has no hole, and is that of the depth of r²SCAN's 1s level, for the metals too. A shift with the hole comes from the cost in total energy of taking an electron from one atom's O 1s, In 3d, Ga 2p or Zn 2p shell and out of the cell, while the valence electrons relax, without spin, and the atoms and the other core electrons are held. That cost less the 1s level's depth is set against its mean over eight O, or two atoms of that metal, drawn at random from the perfect cell, and the difference is added to the initial-state shift. A defect's cell is aligned with the perfect one on the levels of the half of the atoms that lie furthest from the defect. The atoms described are any hydroxyl's O, the nearest metal to any H on metal and, where electrons are trapped, the nearby metal or pair of metals whose spheres gain most s electrons in r²SCAN. Beside an H, those must also match the metals that hold the electrons in our DFT code. If that leaves no O or no metal, the most changed one is added, which is that within 4 Å whose 1s level the defect moves most, up or down. In, Ga and Zn count as bonded to O within 2.65, 2.35 and 2.5 Å, and to H within 2.45, 2.2 and 2.25, and H to O within 1.3. An initial-state shift can have the wrong sign beside a defect: in our first 450 or so defects, r²SCAN's hole added 0.4 to 1.0 eV at a hydroxyl, and took 0.3 to 1.0 eV from a metal with trapped electrons, 0.2 ± 0.1 from a hydride's metal and 0.1 ± 0.2 from an O beside a vacancy. Beside a charged defect that was alone, with no free carriers, the shifts would be roughly 0.2 eV higher for each positive charge and lower for each negative one, which can be 100% of them, and that isn't added. The few drawn atoms leave the zero of the shifts with a hole unsure by about 0.04 eV, or 8% of a shift of 0.5 eV. In five defects' cells, a cutoff of 600 eV or four k-points moved r²SCAN's shifts by at most 0.01 eV, or 2% of their mean size. Between gases, such shifts were within about 5% of those of PySCF with all electrons, though each metal had only two or three gases. No larger cell was tried, and no second code has repeated a film. Against hydroxyls' measured O 1s shifts in eight crystalline hydroxides and oxyhydroxides, r²SCAN's were 14% (0.16 eV) off on average, mostly too small, which passes our bar of 25%. LAK's and HSE06's were 12% off. In amorphous InGaZnO₄, ZnGa₂O₄ and ZnAl₂O₄, seven separations of O 1s from a metal's line, less the same in that metal's own oxide, were 92% (0.23 eV) off in r²SCAN, which misses that bar, though the sources themselves scatter by 0.1 to 0.3 eV. The shifts of metal–metal bonds in GaSe and InSe had the right sign and were 33% too small, but are too few for a test. No shift at a vacancy or a hydride was checked."], "members": [{"member": "cell 1, site 116, O 163 (InGa2)", "r²SCAN": 0.65, "LAK": 0.69, "HSE06": 0.71}, {"member": "cell 1, site 145, O 90 (InGa2Zn)", "r²SCAN": 0.76, "LAK": 0.76, "HSE06": 0.81}, {"member": "cell 1, site 87, O 166 (Ga2Zn)", "r²SCAN": 0.14, "HSE06": 0.14}, {"note": "Its form leaves a lasting rearrangement of the film."}, {"member": "cell 2, site 142, O 136 (InGa2)", "note": "Its form leaves a lasting rearrangement of the film.", "r²SCAN": 0.29, "LAK": 0.32, "HSE06": 0.31}, {"member": "cell 2, site 167, O 158 (Ga2Zn)", "note": "Its form leaves a lasting rearrangement of the film.", "r²SCAN": 0.25, "LAK": 0.26, "HSE06": 0.25}, {"member": "cell 2, site 85, O 133 (In2Ga)", "note": "Its form lies over another that a wider search found at its site.", "r²SCAN": 0.39, "LAK": 0.44, "HSE06": 0.44}, {"member": "cell 3, site 119, O 137 (Ga3)", "r²SCAN": 0.42, "LAK": 0.42, "HSE06": 0.45}, {"member": "cell 3, site 142, O 82 (InGa2Zn)", "note": "Its form leaves a lasting rearrangement of the film.", "LAK": 0.84, "HSE06": 0.87}, {"member": "cell 3, site 156, O 132 (GaZn2)", "r²SCAN": 0.14, "LAK": 0.15, "HSE06": 0.14}, {"member": "cell 3, site 72, O 98 (InGa2Zn)", "note": "Its form leaves a lasting rearrangement of the film.", "r²SCAN": 0.75, "LAK": 0.75, "HSE06": 0.78}, {"member": "cell 4, site 126, O 133 (InGaZn2)", "r²SCAN": 0.34, "LAK": 0.34, "HSE06": 0.36}, {"member": "cell 4, site 130, O 74 (Ga2Zn)", "note": "Its form leaves a lasting rearrangement of the film.", "r²SCAN": -0.49, "LAK": -0.51}, {"member": "cell 4, site 145, O 108 (Ga3)", "note": "Its form leaves a lasting rearrangement of the film.", "r²SCAN": 0.9, "LAK": 0.94, "HSE06": 0.92}, {"member": "cell 4, site 157, O 164 (Ga3)", "r²SCAN": 0.0, "LAK": 0.02, "HSE06": 0.01}, {"member": "cell 5, site 123, O 74 (InGa2)", "LAK": 0.56, "HSE06": 0.64}, {"member": "cell 5, site 165, O 117 (InGaZn2)", "r²SCAN": 0.77, "LAK": 0.77, "HSE06": 0.81}, {"member": "cell 5, site 78, O 166 (Zn4)", "r²SCAN": 0.0, "LAK": -0.03, "HSE06": -0.01}, {"note": "Its form leaves a lasting rearrangement of the film. Its form lies over another that a wider search found at its site."}, {"member": "cell 6, site 100, O 75 (InGaZn)", "r²SCAN": -0.06, "LAK": -0.04, "HSE06": -0.05}, {"member": "cell 6, site 122, O 102 (InGa2Zn)", "r²SCAN": 0.5, "LAK": 0.52, "HSE06": 0.51}, {"member": "cell 6, site 134, O 75 (InGaZn)", "HSE06": -0.18}, {"member": "cell 6, site 142, O 152 (InGa2)", "note": "Its form lies over another that a wider search found at its site.", "r²SCAN": 0.1, "LAK": 0.11, "HSE06": 0.12}, {"member": "cell 7, site 104, O 124 (InGaZn)", "note": "Its form leaves a lasting rearrangement of the film.", "r²SCAN": 0.04, "LAK": 0.06, "HSE06": 0.04}, {"member": "cell 7, site 116, O 153 (InZn2)", "r²SCAN": -0.66, "LAK": -0.68, "HSE06": -0.68}, {"member": "cell 7, site 155, O 94 (InGaZn2)", "note": "Its form lies over another that a wider search found at its site.", "r²SCAN": 0.67, "LAK": 0.67, "HSE06": 0.71}, {"member": "cell 7, site 80, O 104 (InGa2)", "r²SCAN": 0.72, "LAK": 0.74, "HSE06": 0.77}, {"member": "cell 8, site 108, O 83 (InGa3)", "note": "Its form lies over another that a wider search found at its site.", "r²SCAN": 0.78, "LAK": 0.79, "HSE06": 0.83}, {"member": "cell 8, site 108, from a later search, O 83 (InGa3)", "note": "Its form leaves a lasting rearrangement of the film.", "LAK": 0.84, "HSE06": 0.87}, {"member": "cell 8, site 142, O 103 (InGa2Zn)", "note": "Its form leaves a lasting rearrangement of the film.", "r²SCAN": 0.76, "LAK": 0.8}, {"member": "cell 8, site 146, O 110 (In2GaZn)", "r²SCAN": 0.06, "LAK": 0.09, "HSE06": 0.1}, {"member": "cell 8, site 94, O 164 (InGa2Zn)", "r²SCAN": 0.15, "LAK": 0.18, "HSE06": 0.21}]}, {"quantity": "the In 3d shift of a metal with a share of the trapped electrons at charge 0, with the hole, in eV", "methods_and_checks": ["Plane-wave PAW DFT in VASP 6.6.1, with the potentials In_d, Ga_d_GW, Zn, O and H, at 450 eV, in a periodic amorphous cell of about 72 metal atoms, made self-consistent at the one k-point (¼, ¼, ¼). Each run begins with a rough one in PBEsol, which in a charged cell gives a BRMIX warning, as it starts from neutral atoms. Every run is a single point at a structure that r²SCAN relaxed in our DFT code, in a cell that a learned potential had quenched. A defect's structure is a minimum from a search about one site. It needn't be the lowest there, nor its charge the stable one. The cell has one defect for about 100 O, and a uniform background cancels any charge. Its O are matched to the perfect film's by the least movement, which also names any vacant site, and a distance from the defect is from the nearest of that site and its H. r²SCAN and LAK are meta-GGAs, and HSE06 is a screened hybrid. A shift is a core electron's binding energy, as XPS sees it, less its element's mean in the perfect cell. An initial-state shift has no hole, and is that of the depth of r²SCAN's 1s level, for the metals too. A shift with the hole comes from the cost in total energy of taking an electron from one atom's O 1s, In 3d, Ga 2p or Zn 2p shell and out of the cell, while the valence electrons relax, without spin, and the atoms and the other core electrons are held. That cost less the 1s level's depth is set against its mean over eight O, or two atoms of that metal, drawn at random from the perfect cell, and the difference is added to the initial-state shift. A defect's cell is aligned with the perfect one on the levels of the half of the atoms that lie furthest from the defect. The atoms described are any hydroxyl's O, the nearest metal to any H on metal and, where electrons are trapped, the nearby metal or pair of metals whose spheres gain most s electrons in r²SCAN. Beside an H, those must also match the metals that hold the electrons in our DFT code. If that leaves no O or no metal, the most changed one is added, which is that within 4 Å whose 1s level the defect moves most, up or down. In, Ga and Zn count as bonded to O within 2.65, 2.35 and 2.5 Å, and to H within 2.45, 2.2 and 2.25, and H to O within 1.3. An initial-state shift can have the wrong sign beside a defect: in our first 450 or so defects, r²SCAN's hole added 0.4 to 1.0 eV at a hydroxyl, and took 0.3 to 1.0 eV from a metal with trapped electrons, 0.2 ± 0.1 from a hydride's metal and 0.1 ± 0.2 from an O beside a vacancy. Beside a charged defect that was alone, with no free carriers, the shifts would be roughly 0.2 eV higher for each positive charge and lower for each negative one, which can be 100% of them, and that isn't added. The few drawn atoms leave the zero of the shifts with a hole unsure by about 0.04 eV, or 8% of a shift of 0.5 eV. In five defects' cells, a cutoff of 600 eV or four k-points moved r²SCAN's shifts by at most 0.01 eV, or 2% of their mean size. Between gases, such shifts were within about 5% of those of PySCF with all electrons, though each metal had only two or three gases. No larger cell was tried, and no second code has repeated a film. Against hydroxyls' measured O 1s shifts in eight crystalline hydroxides and oxyhydroxides, r²SCAN's were 14% (0.16 eV) off on average, mostly too small, which passes our bar of 25%. LAK's and HSE06's were 12% off. In amorphous InGaZnO₄, ZnGa₂O₄ and ZnAl₂O₄, seven separations of O 1s from a metal's line, less the same in that metal's own oxide, were 92% (0.23 eV) off in r²SCAN, which misses that bar, though the sources themselves scatter by 0.1 to 0.3 eV. The shifts of metal–metal bonds in GaSe and InSe had the right sign and were 33% too small, but are too few for a test. No shift at a vacancy or a hydride was checked."], "members": [{"member": "cell 1, site 145, In 3 (4 O)", "note": "Its form lies over another that a wider search found at its site.", "r²SCAN": 0.07, "LAK": 0.1, "HSE06": 0.05}, {"member": "cell 1, site 87, In 8 (4 O)", "r²SCAN": -0.39, "LAK": -0.39, "HSE06": -0.45}, {"member": "cell 1, site 87, In 9 (3 O)", "r²SCAN": -0.42, "LAK": -0.39, "HSE06": -0.47}, {"member": "cell 2, site 167, In 4 (5 O)", "r²SCAN": -0.61, "LAK": -0.56, "HSE06": -0.69}, {"member": "cell 3, site 142, In 9 (3 O)", "r²SCAN": -0.04, "LAK": -0.01, "HSE06": -0.02}, {"member": "cell 3, site 72, In 8 (4 O)", "r²SCAN": -0.41, "LAK": -0.44, "HSE06": -0.43}, {"member": "cell 4, site 145, In 4 (4 O)", "r²SCAN": -0.2, "HSE06": -0.21}, {"member": "cell 5, site 123, In 3 (3 O)", "r²SCAN": -0.25, "LAK": -0.26, "HSE06": -0.3}, {"member": "cell 5, site 98, In 5 (4 O)", "r²SCAN": -0.67, "LAK": -0.69, "HSE06": -0.74}, {"member": "cell 6, site 100, In 11 (5 O)", "r²SCAN": -0.35, "LAK": -0.34, "HSE06": -0.45}, {"member": "cell 7, site 116, In 4 (4 O)", "LAK": -0.24, "HSE06": -0.32}, {"member": "cell 7, site 155, In 11 (3 O)", "r²SCAN": -0.6, "LAK": -0.59, "HSE06": -0.64}, {"member": "cell 7, site 80, In 6 (4 O)", "r²SCAN": -0.24, "LAK": -0.26}, {"member": "cell 7, site 80, In 8 (3 O)", "r²SCAN": -0.22, "HSE06": -0.26}, {"member": "cell 8, site 146, In 11 (3 O)", "note": "Its form leaves a lasting rearrangement of the film.", "r²SCAN": -0.6, "LAK": -0.62, "HSE06": -0.69}]}, {"quantity": "the In 3d shift of the most changed metal within 4 Å at charge +2, with the hole, in eV", "methods_and_checks": ["Plane-wave PAW DFT in VASP 6.6.1, with the potentials In_d, Ga_d_GW, Zn, O and H, at 450 eV, in a periodic amorphous cell of about 72 metal atoms, made self-consistent at the one k-point (¼, ¼, ¼). Each run begins with a rough one in PBEsol, which in a charged cell gives a BRMIX warning, as it starts from neutral atoms. Every run is a single point at a structure that r²SCAN relaxed in our DFT code, in a cell that a learned potential had quenched. A defect's structure is a minimum from a search about one site. It needn't be the lowest there, nor its charge the stable one. The cell has one defect for about 100 O, and a uniform background cancels any charge. Its O are matched to the perfect film's by the least movement, which also names any vacant site, and a distance from the defect is from the nearest of that site and its H. r²SCAN and LAK are meta-GGAs, and HSE06 is a screened hybrid. A shift is a core electron's binding energy, as XPS sees it, less its element's mean in the perfect cell. An initial-state shift has no hole, and is that of the depth of r²SCAN's 1s level, for the metals too. A shift with the hole comes from the cost in total energy of taking an electron from one atom's O 1s, In 3d, Ga 2p or Zn 2p shell and out of the cell, while the valence electrons relax, without spin, and the atoms and the other core electrons are held. That cost less the 1s level's depth is set against its mean over eight O, or two atoms of that metal, drawn at random from the perfect cell, and the difference is added to the initial-state shift. A defect's cell is aligned with the perfect one on the levels of the half of the atoms that lie furthest from the defect. The atoms described are any hydroxyl's O, the nearest metal to any H on metal and, where electrons are trapped, the nearby metal or pair of metals whose spheres gain most s electrons in r²SCAN. Beside an H, those must also match the metals that hold the electrons in our DFT code. If that leaves no O or no metal, the most changed one is added, which is that within 4 Å whose 1s level the defect moves most, up or down. In, Ga and Zn count as bonded to O within 2.65, 2.35 and 2.5 Å, and to H within 2.45, 2.2 and 2.25, and H to O within 1.3. An initial-state shift can have the wrong sign beside a defect: in our first 450 or so defects, r²SCAN's hole added 0.4 to 1.0 eV at a hydroxyl, and took 0.3 to 1.0 eV from a metal with trapped electrons, 0.2 ± 0.1 from a hydride's metal and 0.1 ± 0.2 from an O beside a vacancy. Beside a charged defect that was alone, with no free carriers, the shifts would be roughly 0.2 eV higher for each positive charge and lower for each negative one, which can be 100% of them, and that isn't added. The few drawn atoms leave the zero of the shifts with a hole unsure by about 0.04 eV, or 8% of a shift of 0.5 eV. In five defects' cells, a cutoff of 600 eV or four k-points moved r²SCAN's shifts by at most 0.01 eV, or 2% of their mean size. Between gases, such shifts were within about 5% of those of PySCF with all electrons, though each metal had only two or three gases. No larger cell was tried, and no second code has repeated a film. Against hydroxyls' measured O 1s shifts in eight crystalline hydroxides and oxyhydroxides, r²SCAN's were 14% (0.16 eV) off on average, mostly too small, which passes our bar of 25%. LAK's and HSE06's were 12% off. In amorphous InGaZnO₄, ZnGa₂O₄ and ZnAl₂O₄, seven separations of O 1s from a metal's line, less the same in that metal's own oxide, were 92% (0.23 eV) off in r²SCAN, which misses that bar, though the sources themselves scatter by 0.1 to 0.3 eV. The shifts of metal–metal bonds in GaSe and InSe had the right sign and were 33% too small, but are too few for a test. No shift at a vacancy or a hydride was checked."], "members": [{"member": "cell 1, site 87, In 8 (4 O)", "r²SCAN": 0.31, "LAK": 0.33, "HSE06": 0.36}, {"member": "cell 2, site 85, In 2 (5 O)", "note": "Its form lies over another that a wider search found at its site.", "r²SCAN": 0.81, "LAK": 0.86, "HSE06": 0.88}, {"member": "cell 4, site 126, In 10 (4 O)", "r²SCAN": 0.24, "LAK": 0.22, "HSE06": 0.3}, {"member": "cell 7, site 104, In 1 (6 O)", "note": "Its form leaves a lasting rearrangement of the film.", "r²SCAN": -0.46, "LAK": -0.45, "HSE06": -0.5}, {"member": "cell 7, site 80, In 8 (5 O)", "r²SCAN": 0.63, "LAK": 0.66, "HSE06": 0.71}, {"member": "cell 8, site 146, In 11 (5 O)", "r²SCAN": 0.35, "LAK": 0.35, "HSE06": 0.36}], "agreement": {"margin": 0.05, "all methods": {"on_each_member's_sign": {"agree": 6, "disagree": 0}, "on_each_pair's_order": {"agree": 14, "disagree": 0, "too_close_to_tell": 1}}, "LAK against r²SCAN": {"on_each_member's_sign": {"agree": 6, "disagree": 0}, "on_each_pair's_order": {"agree": 14, "disagree": 0, "too_close_to_tell": 1}, "mean_difference": 0.015, "mean_absolute_difference_as_percent_of_the_mean_size": 4.6, "mean_absolute_difference_in_changes_between_members_as_percent_of_their_mean_size": 6.0}, "HSE06 against r²SCAN": {"on_each_member's_sign": {"agree": 6, "disagree": 0}, "on_each_pair's_order": {"agree": 14, "disagree": 0, "too_close_to_tell": 1}, "mean_difference": 0.0383, "mean_absolute_difference_as_percent_of_the_mean_size": 11.1, "mean_absolute_difference_in_changes_between_members_as_percent_of_their_mean_size": 10.4}}}, {"quantity": "the Zn 2p shift of the most changed metal within 4 Å at charge +2, with the hole, in eV", "methods_and_checks": ["Plane-wave PAW DFT in VASP 6.6.1, with the potentials In_d, Ga_d_GW, Zn, O and H, at 450 eV, in a periodic amorphous cell of about 72 metal atoms, made self-consistent at the one k-point (¼, ¼, ¼). Each run begins with a rough one in PBEsol, which in a charged cell gives a BRMIX warning, as it starts from neutral atoms. Every run is a single point at a structure that r²SCAN relaxed in our DFT code, in a cell that a learned potential had quenched. A defect's structure is a minimum from a search about one site. It needn't be the lowest there, nor its charge the stable one. The cell has one defect for about 100 O, and a uniform background cancels any charge. Its O are matched to the perfect film's by the least movement, which also names any vacant site, and a distance from the defect is from the nearest of that site and its H. r²SCAN and LAK are meta-GGAs, and HSE06 is a screened hybrid. A shift is a core electron's binding energy, as XPS sees it, less its element's mean in the perfect cell. An initial-state shift has no hole, and is that of the depth of r²SCAN's 1s level, for the metals too. A shift with the hole comes from the cost in total energy of taking an electron from one atom's O 1s, In 3d, Ga 2p or Zn 2p shell and out of the cell, while the valence electrons relax, without spin, and the atoms and the other core electrons are held. That cost less the 1s level's depth is set against its mean over eight O, or two atoms of that metal, drawn at random from the perfect cell, and the difference is added to the initial-state shift. A defect's cell is aligned with the perfect one on the levels of the half of the atoms that lie furthest from the defect. The atoms described are any hydroxyl's O, the nearest metal to any H on metal and, where electrons are trapped, the nearby metal or pair of metals whose spheres gain most s electrons in r²SCAN. Beside an H, those must also match the metals that hold the electrons in our DFT code. If that leaves no O or no metal, the most changed one is added, which is that within 4 Å whose 1s level the defect moves most, up or down. In, Ga and Zn count as bonded to O within 2.65, 2.35 and 2.5 Å, and to H within 2.45, 2.2 and 2.25, and H to O within 1.3. An initial-state shift can have the wrong sign beside a defect: in our first 450 or so defects, r²SCAN's hole added 0.4 to 1.0 eV at a hydroxyl, and took 0.3 to 1.0 eV from a metal with trapped electrons, 0.2 ± 0.1 from a hydride's metal and 0.1 ± 0.2 from an O beside a vacancy. Beside a charged defect that was alone, with no free carriers, the shifts would be roughly 0.2 eV higher for each positive charge and lower for each negative one, which can be 100% of them, and that isn't added. The few drawn atoms leave the zero of the shifts with a hole unsure by about 0.04 eV, or 8% of a shift of 0.5 eV. In five defects' cells, a cutoff of 600 eV or four k-points moved r²SCAN's shifts by at most 0.01 eV, or 2% of their mean size. Between gases, such shifts were within about 5% of those of PySCF with all electrons, though each metal had only two or three gases. No larger cell was tried, and no second code has repeated a film. Against hydroxyls' measured O 1s shifts in eight crystalline hydroxides and oxyhydroxides, r²SCAN's were 14% (0.16 eV) off on average, mostly too small, which passes our bar of 25%. LAK's and HSE06's were 12% off. In amorphous InGaZnO₄, ZnGa₂O₄ and ZnAl₂O₄, seven separations of O 1s from a metal's line, less the same in that metal's own oxide, were 92% (0.23 eV) off in r²SCAN, which misses that bar, though the sources themselves scatter by 0.1 to 0.3 eV. The shifts of metal–metal bonds in GaSe and InSe had the right sign and were 33% too small, but are too few for a test. No shift at a vacancy or a hydride was checked."], "members": [{"note": "Its form leaves a lasting rearrangement of the film.", "r²SCAN": 0.61, "LAK": 0.6, "HSE06": 0.67}, {"member": "cell 2, site 167, Zn 52 (4 O)", "note": "Its form leaves a lasting rearrangement of the film.", "LAK": -0.62}, {"member": "cell 3, site 119, Zn 57 (4 O)", "LAK": -0.59}, {"member": "cell 3, site 142, Zn 54 (4 O)", "note": "Its form leaves a lasting rearrangement of the film.", "r²SCAN": -0.02, "LAK": -0.03, "HSE06": -0.01}, {"member": "cell 3, site 72, Zn 70 (5 O)", "note": "Its form leaves a lasting rearrangement of the film.", "r²SCAN": 0.32, "LAK": 0.37, "HSE06": 0.33}, {"member": "cell 4, site 130, Zn 70 (5 O)", "note": "Its form leaves a lasting rearrangement of the film.", "r²SCAN": 0.42, "LAK": 0.39, "HSE06": 0.44}, {"member": "cell 4, site 157, Zn 63 (3 O)", "r²SCAN": 0.36, "LAK": 0.31, "HSE06": 0.37}, {"member": "cell 5, site 165, Zn 71 (3 O)", "r²SCAN": 0.93, "LAK": 0.85, "HSE06": 0.98}, {"member": "cell 5, site 78, Zn 61 (3 O)", "r²SCAN": 0.66, "LAK": 0.61, "HSE06": 0.7}, {"member": "cell 6, site 134, Zn 53 (4 O)", "r²SCAN": 0.77, "LAK": 0.8, "HSE06": 0.77}, {"member": "cell 6, site 142, Zn 49 (4 O)", "note": "Its form lies over another that a wider search found at its site.", "r²SCAN": 0.03, "LAK": 0.01, "HSE06": 0.03}, {"member": "cell 7, site 116, Zn 63 (3 O)", "r²SCAN": 1.22, "LAK": 1.25, "HSE06": 1.27}, {"member": "cell 8, site 108, Zn 56 (4 O)", "note": "Its form lies over another that a wider search found at its site.", "r²SCAN": 0.02, "LAK": -0.01, "HSE06": 0.01}]}, {"quantity": "the Zn 2p shift of a metal with a share of the trapped electrons at charge 0, with the hole, in eV", "methods_and_checks": ["Plane-wave PAW DFT in VASP 6.6.1, with the potentials In_d, Ga_d_GW, Zn, O and H, at 450 eV, in a periodic amorphous cell of about 72 metal atoms, made self-consistent at the one k-point (¼, ¼, ¼). Each run begins with a rough one in PBEsol, which in a charged cell gives a BRMIX warning, as it starts from neutral atoms. Every run is a single point at a structure that r²SCAN relaxed in our DFT code, in a cell that a learned potential had quenched. A defect's structure is a minimum from a search about one site. It needn't be the lowest there, nor its charge the stable one. The cell has one defect for about 100 O, and a uniform background cancels any charge. Its O are matched to the perfect film's by the least movement, which also names any vacant site, and a distance from the defect is from the nearest of that site and its H. r²SCAN and LAK are meta-GGAs, and HSE06 is a screened hybrid. A shift is a core electron's binding energy, as XPS sees it, less its element's mean in the perfect cell. An initial-state shift has no hole, and is that of the depth of r²SCAN's 1s level, for the metals too. A shift with the hole comes from the cost in total energy of taking an electron from one atom's O 1s, In 3d, Ga 2p or Zn 2p shell and out of the cell, while the valence electrons relax, without spin, and the atoms and the other core electrons are held. That cost less the 1s level's depth is set against its mean over eight O, or two atoms of that metal, drawn at random from the perfect cell, and the difference is added to the initial-state shift. A defect's cell is aligned with the perfect one on the levels of the half of the atoms that lie furthest from the defect. The atoms described are any hydroxyl's O, the nearest metal to any H on metal and, where electrons are trapped, the nearby metal or pair of metals whose spheres gain most s electrons in r²SCAN. Beside an H, those must also match the metals that hold the electrons in our DFT code. If that leaves no O or no metal, the most changed one is added, which is that within 4 Å whose 1s level the defect moves most, up or down. In, Ga and Zn count as bonded to O within 2.65, 2.35 and 2.5 Å, and to H within 2.45, 2.2 and 2.25, and H to O within 1.3. An initial-state shift can have the wrong sign beside a defect: in our first 450 or so defects, r²SCAN's hole added 0.4 to 1.0 eV at a hydroxyl, and took 0.3 to 1.0 eV from a metal with trapped electrons, 0.2 ± 0.1 from a hydride's metal and 0.1 ± 0.2 from an O beside a vacancy. Beside a charged defect that was alone, with no free carriers, the shifts would be roughly 0.2 eV higher for each positive charge and lower for each negative one, which can be 100% of them, and that isn't added. The few drawn atoms leave the zero of the shifts with a hole unsure by about 0.04 eV, or 8% of a shift of 0.5 eV. In five defects' cells, a cutoff of 600 eV or four k-points moved r²SCAN's shifts by at most 0.01 eV, or 2% of their mean size. Between gases, such shifts were within about 5% of those of PySCF with all electrons, though each metal had only two or three gases. No larger cell was tried, and no second code has repeated a film. Against hydroxyls' measured O 1s shifts in eight crystalline hydroxides and oxyhydroxides, r²SCAN's were 14% (0.16 eV) off on average, mostly too small, which passes our bar of 25%. LAK's and HSE06's were 12% off. In amorphous InGaZnO₄, ZnGa₂O₄ and ZnAl₂O₄, seven separations of O 1s from a metal's line, less the same in that metal's own oxide, were 92% (0.23 eV) off in r²SCAN, which misses that bar, though the sources themselves scatter by 0.1 to 0.3 eV. The shifts of metal–metal bonds in GaSe and InSe had the right sign and were 33% too small, but are too few for a test. No shift at a vacancy or a hydride was checked."], "members": [{"member": "cell 2, site 167, Zn 64 (2 O)", "r²SCAN": 0.04, "LAK": -0.02, "HSE06": 0.03}, {"member": "cell 2, site 85, Zn 60 (3 O)", "r²SCAN": -0.07, "LAK": -0.18, "HSE06": -0.12}, {"member": "cell 4, site 130, Zn 70 (3 O)", "r²SCAN": -0.11}, {"member": "cell 5, site 78, Zn 61 (3 O)", "r²SCAN": -0.1, "LAK": -0.21, "HSE06": -0.14}, {"member": "cell 7, site 116, Zn 63 (3 O)", "r²SCAN": 0.23, "LAK": 0.22, "HSE06": 0.21}, {"member": "cell 8, site 108, Zn 60 (3 O)", "note": "Its form leaves a lasting rearrangement of the film.", "r²SCAN": 0.26, "LAK": 0.2}, {"member": "cell 8, site 146, Zn 48 (3 O)", "note": "Its form leaves a lasting rearrangement of the film.", "r²SCAN": -0.31, "LAK": -0.42, "HSE06": -0.39}]}]}